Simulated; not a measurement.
{"formula": "Fr2InGaCl6", "space_group": "Fm-3m", "property": "refractive index and optical absorption", "method": {"name": "r²SCAN+rVV10 by independent particles, moved to HSE06's gap, without excitons, local fields, phonons or spin–orbit coupling", "program": "dft", "known_error": "In our tests on 54 crystals with direct gaps over 1.2 eV, it missed the refractive index measured below the gap by 3% on average, while Abbe numbers were about a quarter too high, and absorption near the edge was often only half the measured."}, "notes": ["The onsets share the error of HSE06's gap. In our tests on 31 oxides and halides of Zn, Cd, Ga, In, Ge, Sn or Sb, HSE06's gap was nearly always narrower than the measured one, by 0.55 eV on average.", "Coordinates of k are in the reciprocal axes of the conventional cell.", "The remaining notes are on the crystal's structure and ground state.", "Nearly all the compounds of Fr from which the hull is built are copies of like elements' compounds, so a missing competing phase is likelier than usual.", "The gap of a halide in r²SCAN+rVV10 is typically 25 to 35% too narrow, by our tests."], "caution": "Some of these results are doubtful; see the notes after them.", "structure": {"cell": {"a": 10.719}, "sites": [["Fr", "8c", 0.25, 0.25, 0.25], ["In", "4a", 0, 0, 0], ["Ga", "4b", 0.5, 0.5, 0.5], ["Cl", "24e", 0.2362, 0, 0]], "relaxed_in": "r²SCAN+rVV10", "starting_structure": "a guess, made by putting other elements into another crystal's structure, with its cell estimated from like compounds, by learned potentials and a fit to DFT's volumes"}, "values": {"refractive_index_at_long_wavelengths": 1.95, "electronic_permittivity": 3.81, "refractive_index_at_589_nm": 2.08, "abbe_number": null, "onset_of_direct_absorption_at_1_per_μm_eV": 3.09, "onset_above_band_gap_eV": 0.69, "onset_of_direct_absorption_at_10_per_μm_eV": 3.09, "direct_absorption_at_589_nm_per_μm": 0, "efficiency_of_an_ideal_solar_cell_0.5_μm_thick_by_direct_absorption_percent": 2.6}, "ground_state": {"method": "r²SCAN+rVV10", "program": "dft", "energy_above_hull_meV_per_atom": 40, "magnetic_order": "none"}, "notes_on_the_results": {"notes": ["Every transition is moved up by 0.52 eV, which makes the least direct gap 3.09 eV, as in HSE06. The band gap in HSE06 is 2.40 eV, and without phonons nothing is absorbed between the two.", "The transition across r²SCAN+rVV10's least direct gap, at a point near k = (0.71, 0.54, 0.25), is allowed: its Kane energy 2|p|²/m is 2.75 eV, as a mean over polarisations.", "Up to 10 eV, the mean ε₂, smoothed by 0.1 eV, has peaks of 5.9 at 3.2 eV, 3.3 at 5.5 eV and 3.0 at 7.5 eV.", "The index rises by 0.1605 from 656 to 486 nm, for an Abbe number of 6.7, which doesn't count, since with phonons the crystal would absorb some of that light across its indirect gap.", "Sunlight (AM1.5G) offers 7.5 mA/cm² above the band gap of 2.40 eV, of which a film 500 nm thick on a mirror, with no reflection at its front, absorbs 1.4 by direct transitions. With only the radiative loss of a perfect absorber with that gap, a film's efficiency would be 2.6%. With so indirect a gap a real film also absorbs with a phonon's help, as silicon does, and could be far more efficient."]}, "run_times": {"this_property": ["HSE06 single point with band energies (10 atoms, 3×3×3 k-mesh, bands at 4 k-points): 17 s on 16 vCPUs (Intel Xeon).", "r²SCAN+rVV10 single point with independent-particle optics, 2 runs (10 atoms, 4×4×4 k-mesh): 32 s (1 k-point for the optics, 23 empty bands) and 2.5 min (54 empty bands, k·p interpolation between the k-points) on 4 vCPUs (Intel Xeon).", "Together these used 17 vCPU-minutes."]}}